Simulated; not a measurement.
{"formula": "LiYbSb", "space_group": "Pnma", "property": "Seebeck coefficient against doping and temperature", "of": {"carriers": "electrons"}, "method": {"name": "Boltzmann equation at a constant relaxation time, on r²SCAN's bands with spin–orbit coupling", "program": "The DFT code and BoltzTraP2 26.3.1", "known_error": "In our tests on six undoped semimetals at 300 K, it had the wrong sign in four, and missed the measured coefficients by 9 to 177 μV/K. In later tests with the DFT code on ScAs and WSi₂, whose bands overlap by over 1 eV, it had the right signs, and missed their small coefficients by up to 7 μV/K. Our only test on a doped crystal whose bands overlap by over 0.1 eV in r²SCAN was Cu₃SbSe₄, which is really a semiconductor, and there it missed measured coefficients by up to 340 μV/K. Our checks add no k-points between the lines that a note describes, so a value can occasionally be off by several times what they show, above all where many bands cross near an edge, as in a supercell."}, "notes": ["Each mass is that of one parabolic band with as many electrons and the same conductivity or Seebeck coefficient. Those are of the electrons alone, and count the undoped crystal's own among them.", "The values without an axis are for grains of all orientations side by side.", "While one sign of carrier conducts, the coefficient depends on how the relaxation time changes with energy, and not on its length. The second set of values has scattering in proportion to the density of states, which in doped crystals missed measurements by more, nearly always falling short, and sometimes had the wrong sign. Among undoped semimetals it had the measured sign in CoSi, NbP, NbAs, TaAs and ScAs, but on r²SCAN's bands not in Fe₂VAl.", "Doping only moves the Fermi level in the static crystal's bands, which is crude at 10²¹ per cm³. Phonon drag and polarons are left out, and whether the crystal can be so doped or so heated isn't calculated.", "The remaining notes are on the crystal's structure and ground state.", "r²SCAN binds trivalent Yb too weakly, by about 0.6 eV for each Yb atom beyond its usual error, and divalent YbCl₂ by 0.4, in our tests against measurement."], "caution": "Some of these results are doubtful; see the notes after them.", "structure": {"cell": {"a": 7.495, "b": 4.609, "c": 8.221}, "sites": [["Li", "4c", 0.1583, 0.25, 0.0741], ["Yb", "4c", 0.009, 0.25, 0.7072], ["Sb", "4c", 0.267, 0.25, 0.4033]], "relaxed_in": "r²SCAN", "starting_structure": "a calculated one from the Materials Project"}, "values": {"net_doping_per_cm3": [1e+18, 1e+19, 1e+20, 1e+21], "seebeck_coefficient_microvolt_per_K": {"300 K": [-75, -75, -74, -54], "600 K": [-77, -77, -76, -67], "900 K": [-74, -74, -73, -66]}, "seebeck_coefficient_with_scattering_by_density_of_states_microvolt_per_K": {"300 K": [-105, -105, -102, -59], "600 K": [-64, -64, -63, -47], "900 K": [-45, -45, -44, -35]}, "seebeck_coefficient_by_axis_microvolt_per_K": {"a": {"300 K": [null, null, null, null], "600 K": [-78, -78, -78, -70], "900 K": [-81, -81, -81, -74]}, "b": {"300 K": [null, null, null, -59], "600 K": [-81, -81, -80, -69], "900 K": [-75, -74, -74, -66]}, "c": {"300 K": [-66, -66, -65, -49], "600 K": [-72, -72, -71, -62], "900 K": [-69, -69, -68, -61]}}, "conductivity_over_relaxation_time_1e18_per_ohm_m_s": {"300 K": [33, 33, 34, 51], "600 K": [65, 65, 66, 77], "900 K": [90, 91, 91, 100]}, "conductivity_over_relaxation_time_by_axis_1e18_per_ohm_m_s": {"a": {"300 K": [null, null, null, null], "600 K": [35, 35, 36, 42], "900 K": [51, 52, 52, 57]}, "b": {"300 K": [null, null, null, 72], "600 K": [93, 93, 94, 110], "900 K": [130, 130, 130, 140]}, "c": {"300 K": [36, 36, 37, 53], "600 K": [66, 66, 67, 77], "900 K": [89, 89, 89, 97]}}, "undoped_seebeck_coefficient_microvolt_per_K": {"300 K": -75, "600 K": -77, "900 K": -74}, "undoped_seebeck_coefficient_with_scattering_by_density_of_states_microvolt_per_K": {"300 K": -105, "600 K": -64, "900 K": -45}, "undoped_seebeck_coefficient_by_axis_microvolt_per_K": {"a": {"300 K": null, "600 K": -78, "900 K": -81}, "b": {"300 K": null, "600 K": -81, "900 K": -75}, "c": {"300 K": -66, "600 K": -72, "900 K": -69}}, "undoped_conductivity_over_relaxation_time_1e18_per_ohm_m_s": {"300 K": 33, "600 K": 65, "900 K": 90}, "undoped_conductivity_over_relaxation_time_by_axis_1e18_per_ohm_m_s": {"a": {"300 K": null, "600 K": 35, "900 K": 51}, "b": {"300 K": null, "600 K": 93, "900 K": 130}, "c": {"300 K": 36, "600 K": 66, "900 K": 89}}, "undoped_carriers_of_each_sign_per_cm3": {"300 K": 7.1e+20, "600 K": 1.5e+21, "900 K": 2.3e+21}, "fermi_level_above_the_conduction_band_bottom_eV": {"300 K": [0.11, 0.11, 0.12, 0.16], "600 K": [0.2, 0.2, 0.2, 0.23], "900 K": [0.27, 0.27, 0.27, 0.3]}, "conductivity_mass_in_electron_masses": {"300 K": [0.64, 0.64, 0.64, 0.63], "600 K": [0.65, 0.65, 0.65, 0.66], "900 K": [0.73, 0.73, 0.73, 0.75]}, "seebeck_mass_in_electron_masses": {"300 K": [2.5, 2.5, 2.4, 2.1], "600 K": [1.8, 1.8, 1.8, 1.7], "900 K": [1.5, 1.5, 1.5, 1.5]}, "highest_power_factor_over_relaxation_time_1e10_W_per_m_K2_s": {"300 K": 19, "600 K": 39, "900 K": 49}, "doping_at_that_power_factor_per_cm3": {"300 K": 1e+17, "600 K": 1e+17, "900 K": 1e+17}, "seebeck_coefficient_at_that_power_factor_microvolt_per_K": {"300 K": -75, "600 K": -77, "900 K": -74}, "overlap_of_these_bands_eV": 0.14}, "ground_state": {"method": "r²SCAN", "program": "dft", "energy_above_hull_meV_per_atom": 0, "magnetic_order": "none"}, "notes_on_the_results": {"notes": ["Those differ slightly, which adds to the error of any difference between the runs, and can by itself fail a check.", "The undoped crystal's own electrons and holes change the coefficient by 10 μV/K or more up to 10²¹ per cm³ at 300 K, up to 10²¹ at 600 K and up to 10²¹ at 900 K, and the second set's often at heavier doping and lower temperature too. Those values hang on the overlap, and on giving electrons and holes the same relaxation time. r²SCAN can close a real gap.", "The bands have an overlap of 0.14 eV, against an overlap of 0.15 eV without spin–orbit coupling. A narrow gap or an overlap can change much with the method, and these results with it. r²SCAN puts empty f bands too low and filled ones too high, so these results would be unreliable if the narrow f bands of Yb lay near a band edge, which this calculation doesn't tell.", "Within 0.3 eV of their bottom, the conduction bands have minima at the zone-boundary point k = (0, 0.5, 0.5) (one valley, shared by 2 bands) and at a point near k = (0.13, 0, 0.31) (2 valleys, 0.06 eV higher). Here k is in the reciprocal axes of the conventional cell. Valleys with a barrier of under 15 meV between them count as one. Where two bands cross, the interpolation can make the crossing look like a valley.", "The sums count the calculated bands' states within 1.2 eV of the band edges, with BoltzTraP2's limit on the Fermi function's argument (fd._FD_XMAX) set to 60. For the second set, our script finds the mean squared velocity at each energy in bins of 0.005 meV, on up to eight randomly shifted k-meshes.", "BoltzTraP2 interpolated the bands from 2,260 k-points that symmetry leaves distinct, and misses further points near the edges by about 1 meV. The crystal's lattice planes lie up to 8.2 Å apart, so each k-point near a band edge was put on a line of 12 across the zone, at right angles to those planes. As a check, the sums were repeated with lines of half as many, and with a Fourier series that is smoother from one line to the next, and on a coarser mesh of the interpolated bands, each time with other random shifts. That changes the given tables of Seebeck coefficients and conductivities by 5% or less, with a coefficient's size taken as at least 86 μV/K and at most 500. Any that it changes by over 5%, or doesn't give, is null, as is an axis's coefficient wherever its conductivity is. So is any mass or power factor that rests on one, or itself changes by over 10%, or whose best doping isn't settled.", "If the real crystal has a gap, even HSE06 may leave it too narrow or closed, since the structure was relaxed without one, which can move the bonds that set it.", "The undoped values hang on the overlap, and the coefficient above all on the assumption that electrons and holes have the same relaxation time.", "The highest power factor is sought among the dopings of 10¹⁷ to 10²¹ per cm³ that give the coefficient the carriers' own sign, and leave the Fermi level within 0.5 eV of the overlap. At 300, 600 and 900 K it is still rising at one of those limits. At 300, 600 and 900 K its coefficient is under 100 μV/K in size, so the carriers' own conduction of heat would leave a poor thermoelectric.", "The remaining notes are on the crystal's structure and ground state.", "r²SCAN puts ytterbium's filled 4f states too high, which often closes a gap. In that functional the crystal's electrons nearly fill whole bands, so the real one may well be a semiconductor."]}, "run_times": {"this_property": ["r²SCAN+SOC single point with band energies, 6 runs (12 atoms, 200 k-points): from 38 s (bands at 134 k-points) to 2.3 min (bands at 128 k-points) on 16 vCPUs, summing to 7.5 min.", "r²SCAN+SOC single point with band energies, 7 runs (12 atoms, 200 k-points): from 10 min to 17 min (both of those: bands at 224 k-points) on 16 vCPUs (Intel Xeon), summing to 91 min.", "BoltzTraP2, band interpolation and Boltzmann transport, 4 runs (12 atoms, 24 bands): from 36 s to 2.0 min (both of those: 2,260 irreducible k-points) on 4 vCPUs, summing to 4.8 min.", "BoltzTraP2, band interpolation and search for valleys (12 atoms, 24 bands, 693 irreducible k-points): 15 s on 4 vCPUs (AMD EPYC).", "Together these used 27 vCPU-hours."]}}